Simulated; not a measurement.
{"material": "amorphous Bi₆₆Pb₃₄ oxide", "nominal_atomic_percent": {"Bi": 28.33, "O": 57.08, "Pb": 14.59}, "how_its_cells_were_made": "The learned potential PET-MAD-S 1.6 cooled 6 melts of about 99 atoms (starting temperature 3900 to 4400 K) at 87 to 97 K/ps, with its pressure corrected to DFT's, to 45% of their starting temperature, and then to 300 K in a few ps. VASP, in r²SCAN+rVV10 without spin, then relaxed each glass's atoms and volume at 0 K. Springs kept the hot anions from pairing. So fast a quench leaves more disorder than a real glass has, and the composition may really crystallise or unmix.", "cells": 6, "density": {"method": "The volume that VASP's r²SCAN+rVV10 gave after the learned potential's quench.", "known_error": "It was 4% from the measured density (root mean square) in 45 oxide glasses and dense films.", "caution": "Some of these results are doubtful; see the notes after them.", "g_per_cm3": 8.14, "notes_on_the_results": {"caution": ["In cell 3, 10% of the volume lies over 2.2 Å from any atom, where another cell of this glass has 3%. Such holes can put the density, the conductivity and the dielectric constants far under a dense film's."]}}, "thermal_conductivity": {"method": "Calculated by the harmonic theory of Allen and Feldman, in r²SCAN+rVV10 without spin, by our plane-wave PAW DFT code. That relaxed each cell's atoms again at its volume, to 0.003 eV/Å, and found its force constants by perturbation theory, at 500 eV and Γ. They were interpolated to 4×4×4 wavevectors, with the long-ranged forces of the Born charges. A mode's diffusivity sums its couplings to the others by the heat flux, and we gave that sum's delta function a Gaussian's standard deviation of 0.61 to 0.67 meV, which is four spacings of the lower half of the modes. The modes have Bose–Einstein statistics, and the structure is frozen at every temperature. Anharmonicity, the long free paths of sound waves, any electrons' heat and a film's interfaces are left out.", "known_error": "It usually reads low, and it failed its check on films. For about 55 bulk oxide glasses at room temperature, it gave a median 0.8 of the measured value, and 0.65 to 1.1 for eight in ten. About a quarter of those were measured as diffusivities, which we multiplied by our own heat capacities. For 19 oxide and nitride films the median was 0.8 too, but that range was 0.5 to 1.6, and it predicted the changes between one laboratory's films no better than assuming none. In–Zn and In–Ga–Zn oxides read 0.45 to 0.75, and no oxide of Hf or Zr could be checked. Other temperatures are nearly unchecked, and the cold values can be much lower still, as Si₃N₄'s was at 100 K.", "numerical_tests": "In tests on three to fourteen oxide cells each, other k-points, a higher cutoff or HSE06 moved the value at 300 K by under 2%. Twice the atoms moved Al₂O₃'s by 2%, and SiO₂'s by −1 ± 8%. VASP's force constants, with our own sum, agreed within 3% in two cells.", "cautions": ["Some of these results are doubtful; see the notes after them."], "at_300_k_w_per_m_k": 0.371, "its_standard_error_over_the_cells": 0.02, "by_cell_at_300_k_w_per_m_k": {"1": 0.41, "2": 0.37, "3": 0.308, "4": 0.34, "5": 0.38, "6": 0.419}, "thermal_diffusivity_at_300_k_mm2_per_s": 0.209, "by_temperature_w_per_m_k": {"100 K": 0.213, "150 K": 0.275, "200 K": 0.32, "250 K": 0.35, "300 K": 0.371, "400 K": 0.396, "500 K": 0.409, "600 K": 0.416}, "notes_on_the_results": {"cautions": ["In cells 3 and 6, some interpolated modes away from Γ are imaginary, and are left out."]}}, "minimum_thermal_conductivity": {"method": "Cahill and Pohl's formula, for comparison, with the speeds of sound from Voigt's averages of VASP's r²SCAN+rVV10 elastic constants. For those a learned potential proposed how the ions follow a strain.", "known_error": "For about 75 oxides and nitrides, the value at 300 K was a median 1.0 times the measured one, and 0.7 to 1.6 for eight in ten. Such cells' Young's moduli average about a fifth under the measured ones, so the speeds are probably a tenth low.", "longitudinal_and_transverse_speeds_km_per_s": [2.21, 1.2], "at_300_k_w_per_m_k": 0.34, "at_high_temperature_w_per_m_k": 0.35}, "thermodynamics": {"method": "Our harmonic sums over the same r²SCAN+rVV10 modes of our DFT code, at constant volume.", "known_error": "They weren't checked against measurements. They leave out anharmonicity, expansion, the glass transition and the configurational entropy.", "heat_capacity_j_per_g_k": {"100 K": 0.129, "150 K": 0.164, "200 K": 0.189, "250 K": 0.206, "300 K": 0.217, "400 K": 0.231, "500 K": 0.238, "600 K": 0.242}, "vibrational_entropy_at_300_k_j_per_k_and_mole_of_atoms": 32.1, "zero_point_energy_mev_per_atom": 45.4}, "vibrations": {"method": "Our sums over the same harmonic r²SCAN+rVV10 modes and Allen–Feldman diffusivities of our DFT code, with the cells pooled. A participation ratio is 1 where all atoms share a mode's energy equally.", "known_error": "They weren't checked against measurements. In four cells of various glasses, VASP's wavenumbers agreed within about 5 cm⁻¹ (root mean square). So small a cell describes the lowest band poorly, and overstates a localised mode's participation ratio.", "columns": ["per cent of the modes", "their mean diffusivity in mm²/s", "per cent of the conductivity at 300 K", "their mean participation ratio at Γ", "per cent of the infrared intensity at Γ, by the Born charges of every cell"], "by_wavenumber_per_cm": {"0 to 50": [11.8, 0.295, 19.3, 0.28, 0.8], "50 to 100": [17.8, 0.18, 17.6, 0.29, 2.1], "100 to 150": [13.5, 0.13, 9.5, 0.31, 4.1], "150 to 200": [7.9, 0.154, 6.4, 0.26, 7.0], "200 to 250": [6.5, 0.217, 7.1, 0.24, 11.5], "250 to 300": [5.9, 0.244, 6.9, 0.21, 15.0], "300 to 350": [6.3, 0.258, 7.4, 0.21, 11.9], "350 to 400": [6.3, 0.249, 6.7, 0.21, 11.3], "400 to 450": [6.1, 0.239, 5.8, 0.2, 10.6], "450 to 500": [5.6, 0.25, 5.1, 0.21, 10.7], "500 to 550": [4.9, 0.249, 4.1, 0.2, 6.9], "550 to 600": [4.5, 0.221, 3.0, 0.16, 5.2], "600 to 650": [2.5, 0.117, 0.8, 0.1, 2.3], "650 to 700": [0.4, 0.037, 0.0, 0.04, 0.6]}}, "dielectric_response": {"method": "Perturbation theory in r²SCAN+rVV10 by our DFT code, on a shifted 2×2×2 mesh, with the ions' part from the harmonic modes at Γ. One soft mode can dominate that part in a cell, so these are medians over every cell.", "known_error": "These weren't themselves checked against measurements. In 356 oxide cells both constants were a median 2% above those of a method in VASP, whose static constant erred by about 25% against measured oxides. That one was 1.6 to 1.8 times too high for five of nine films with much La or Zr, and only 0.4 to 0.6 of the four highest measured constants, those of Nb₂O₅, SrTa₂O₆, LaLuO₃ and a bismuth borate.", "electronic_dielectric_constant": 5.1, "static_dielectric_constant": 24.3, "mean_born_charges_e": {"Bi": 3.67, "O": -2.52, "Pb": 2.76}}, "run_times": ["r²SCAN+rVV10 relaxation, perturbation theory with a field and Allen–Feldman sums in our DFT code, 6 runs (98 to 100 atoms): 930 to 3,204 s each on 16 vCPUs (AMD EPYC)."]}